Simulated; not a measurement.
{"material": "amorphous SiO₂/largely crystalline HfO₂ with an oxide layer of 75% Dy and 25% Tl", "family": "dipole layers between amorphous silica and largely crystalline hafnia", "design": {"dopant": "Tl", "codopant": "Dy", "share": 75}, "added_cations_1e14_per_cm2": {"Dy": 5.44, "Tl": 1.81}, "method": "Learned potentials made this structure. NEP89 quenched the two films, and PET-MAD relaxed them, and then, with every mass set to 25 u, melted the middle of the stack at 5000 K, held it at 3200 K for 4.5 ps, cooled it to 1400 K in 9 ps and then to 100 K, and relaxed it. r²SCAN in our DFT code at 500 eV (PAW, Γ point, dipole correction) then relaxed it for up to 12 steps, towards 0.12 eV/Å. Atoms tagged 0 stayed where the potentials put them, and those tagged 2 moved as one body. The undoped stacks' and crystalline oxides' values were calculated beforehand in our DFT code, with the same PAW files. A threshold shift is the vacuum step of a blank, which is the same stack with a layer of HfO₂, less this stack's. The learned potential is poor for open 4f shells, so it melted Y in place of Dy, and only the DFT relaxation tells the two apart. There Dy is trivalent, with its 4f electrons held in the core, so their levels are left out of the gap.", "check_against_measurements": "This method missed its check: for six elements, differences between mean shifts were 0.32 V off, where 0.25 was allowed and predicting no change gives 0.44. That supports a large change's direction, and not its size. The other quantities are unchecked. Measured with Dy alone, in other stacks: about −0.25 V from a 1 nm cap, of which an unknown share reached the interface (Van Elshocht et al., Journal of Vacuum Science and Technology B 27, 209, 2009). No measured shift was compared for Tl.", "limits": "There is no silicon channel, gate metal or fixed charge, and the layer was put at the interface by hand. The potentials have no explicit long-range electrostatics. PET-MAD's energies favour large dipoles more than r²SCAN's do, so it probably exaggerates differences between layers. The slab's free faces can set its gap. The melt's height is fixed by an assumed volume for each oxide, which the added thickness mostly repeats.", "note": "This is one small glass. Its step scatters from glass to glass by 0.6 to 1.2 V, depending on the layer, so only the mean of many is a prediction. A state's shares are as our DFT code divides it among the atoms, and another division would give other shares.", "caution": "Some of these results are doubtful; see the notes after them.", "zero_of_the_shifts": "The blank only adds HfO₂ to HfO₂, which should shift nothing, yet its vacuum step lies 0.26 ± 0.05 V from that of the stack with no layer, for an unknown cause. So the zero of these shifts is unsure by about that much, and those from the blank were mostly more negative than the measured ones.", "threshold_shift_of_all_cells_V": {"mean": -0.504, "standard_error": 0.078, "cells": 124, "mean_from_the_stack_with_no_layer": -0.222}, "r2SCAN": {"vacuum_step_hafnia_less_silica_eV": -2.525, "slab_gap_eV": 3.052, "highest_filled_state_shares": {"O": 0.93, "Si": 0.03, "Hf": 0.0, "Dy": 0.04, "Tl": 0.0}, "lowest_empty_state_shares": {"O": 0.4, "Si": 0.0, "Hf": 0.59, "Dy": 0.0, "Tl": 0.0}, "threshold_shift_V": 0.835, "largest_force_left_eV_per_angstrom": 0.092, "dopants": {"Dy": {"effective_coordination_number": 5.26, "oxygen_bond_angstrom": 2.252, "share_of_its_oxygens_on_Si": 0.5, "share_of_its_oxygens_on_Hf": 0.54}, "Tl": {"effective_coordination_number": 3.58, "oxygen_bond_angstrom": 2.646, "share_of_its_oxygens_on_Si": 0.62, "share_of_its_oxygens_on_Hf": 0.62}}, "Si_O_Si_bridges": 42, "oxygens_on_one_Si": 13, "O_O_bonds": 0}, "structure_from_the_learned_potentials": {"cell_angstrom": [10.5, 10.5, 29.0], "elements": "O O O O O O O O O Si O O Si Si O Si Si Si O O O O O O O Si O O O O O Si O O O O O O O O O O Si Si Si O Si O O O Si O O O Si Si O O Si Si Si O Si O Si Si O O Si O Si Si O Hf O O O O O O O Hf Hf O O O Hf Hf O Hf O O O Hf Hf O Hf O O O Hf O O O O O O Hf O O O O Hf O O Hf O Hf Hf O O O O Hf O Hf O O O O O Hf O Hf Hf O Hf Hf O Hf O Hf O O Dy Tl O O O Dy O O O O O Dy Tl O Dy Dy O Dy", "tags": "100100010010101110101101110110001101111000110010000000101110111110110000222121121221112121122211111112121211212221111122122112111222221221222122111111111111111111", "positions_angstrom": [[2.846, 10.134, 10.058], [7.977, 2.748, 6.762], [0.426, 9.484, 7.344], [3.128, 8.066, 14.882], [2.584, 2.646, 5.634], [4.185, 0.449, 6.095], [9.515, 9.741, 5.157], [1.547, 5.761, 9.724], [2.039, 4.202, 7.66], [7.746, 1.691, 7.957], [1.249, 1.557, 10.076], [6.371, 1.012, 7.5], [2.63, 1.122, 9.361], [0.568, 9.525, 5.718], [4.994, 4.986, 10.964], [5.42, 5.582, 9.46], [1.204, 5.331, 11.241], [9.56, 9.828, 8.132], [7.389, 9.188, 9.663], [1.297, 8.131, 5.22], [8.543, 6.52, 9.784], [3.382, 8.684, 12.392], [8.597, 4.931, 5.52], [9.07, 8.015, 11.602], [7.46, 2.311, 9.44], [3.792, 9.89, 11.363], [0.085, 3.268, 6.132], [7.148, 2.484, 12.012], [7.623, 6.385, 12.564], [8.351, 9.051, 7.376], [9.152, 0.88, 7.962], [5.559, 10.349, 6.753], [5.196, 9.431, 10.704], [1.187, 3.734, 11.396], [2.138, 6.81, 7.396], [8.411, 4.51, 10.914], [9.856, 9.596, 9.693], [7.771, 5.133, 16.068], [5.598, 8.708, 14.051], [9.245, 4.48, 8.104], [2.243, 1.184, 7.787], [7.773, 6.522, 7.471], [8.74, 6.233, 11.413], [4.231, 7.998, 13.642], [9.147, 3.828, 6.596], [1.614, 5.299, 5.337], [8.006, 3.679, 16.72], [8.038, 7.598, 5.135], [1.598, 0.23, 5.384], [6.657, 4.666, 8.731], [1.607, 3.85, 6.142], [4.051, 5.562, 8.654], [10.165, 6.702, 6.5], [6.602, 9.758, 5.614], [8.096, 2.978, 10.78], [1.216, 6.734, 6.061], [9.49, 2.182, 11.036], [9.283, 7.594, 14.703], [5.864, 8.764, 9.393], [2.69, 1.112, 6.217], [4.032, 5.247, 12.355], [2.506, 5.801, 12.105], [8.636, 9.272, 10.701], [5.775, 7.152, 9.544], [0.591, 2.253, 11.329], [8.066, 5.465, 8.652], [3.875, 2.077, 9.667], [8.209, 10.282, 11.893], [8.619, 6.443, 6.098], [5.19, 9.317, 7.985], [2.451, 5.576, 8.409], [8.099, 9.102, 5.764], [5.6, 3.847, 22.048], [4.13, 7.348, 23.435], [2.835, 2.101, 23.81], [1.657, 5.602, 20.223], [5.277, 9.097, 23.861], [10.426, 1.621, 16.339], [2.01, 9.138, 20.087], [8.13, 3.849, 21.858], [8.694, 10.372, 14.519], [6.717, 5.597, 22.339], [1.466, 2.1, 22.335], [1.503, 3.825, 18.201], [7.063, 7.036, 18.064], [4.027, 8.297, 18.12], [1.467, 9.099, 22.333], [0.352, 5.537, 18.308], [0.028, 2.097, 23.862], [3.059, 0.53, 19.782], [7.017, 5.518, 20.27], [2.836, 9.102, 23.808], [2.834, 5.604, 23.809], [4.13, 0.347, 23.438], [8.102, 3.799, 19.718], [1.736, 2.096, 20.216], [2.859, 3.94, 19.756], [7.875, 8.972, 16.562], [1.648, 7.145, 18.302], [9.455, 5.429, 19.748], [8.729, 0.436, 16.371], [2.88, 7.349, 21.851], [4.07, 5.492, 19.293], [5.275, 5.597, 23.861], [7.933, 2.34, 15.802], [8.085, 5.6, 23.814], [9.473, 2.105, 19.703], [5.694, 1.664, 18.345], [0.35, 3.85, 22.049], [6.873, 2.114, 20.199], [0.351, 7.35, 22.048], [0.029, 9.099, 23.861], [9.381, 7.349, 23.441], [1.949, 0.394, 18.099], [9.322, 3.774, 17.758], [8.57, 7.01, 16.462], [0.046, 5.974, 16.356], [0.552, 8.972, 18.522], [4.129, 3.847, 23.439], [8.13, 0.349, 21.856], [9.626, 7.419, 18.181], [8.087, 2.101, 23.816], [8.132, 7.348, 21.857], [0.402, 2.012, 18.173], [1.0, 8.947, 16.468], [6.718, 2.099, 22.341], [7.408, 0.538, 18.104], [7.088, 9.032, 20.084], [9.854, 0.093, 18.182], [2.88, 0.35, 21.852], [5.602, 0.349, 22.049], [9.383, 0.348, 23.439], [0.352, 0.349, 22.045], [1.466, 5.601, 22.335], [3.1, 7.203, 19.627], [5.277, 2.098, 23.865], [6.718, 9.099, 22.338], [8.527, 0.221, 19.818], [5.604, 7.348, 22.048], [9.38, 3.848, 23.442], [8.086, 9.102, 23.814], [8.226, 7.198, 19.758], [2.878, 3.849, 21.854], [0.028, 5.599, 23.863], [0.895, 7.401, 14.979], [2.629, 1.712, 14.15], [4.959, 0.442, 16.886], [0.597, 1.584, 12.803], [3.979, 0.752, 12.229], [7.719, 8.446, 13.403], [4.029, 3.748, 12.931], [3.993, 2.46, 19.031], [6.841, 3.47, 17.93], [4.591, 6.426, 13.304], [9.652, 9.012, 20.08], [3.174, 9.638, 16.505], [5.126, 5.596, 16.916], [10.361, 5.942, 11.862], [4.994, 2.488, 11.404], [6.138, 9.084, 18.02], [4.932, 0.102, 19.451], [8.827, 1.421, 13.149]]}, "structure_after_r2SCAN": {"cell_angstrom": [10.5, 10.5, 29.0], "elements": "O O O O O O O O O Si O O Si Si O Si Si Si O O O O O O O Si O O O O O Si O O O O O O O O O O Si Si Si O Si O O O Si O O O Si Si O O Si Si Si O Si O Si Si O O Si O Si Si O Hf O O O O O O O Hf Hf O O O Hf Hf O Hf O O O Hf Hf O Hf O O O Hf O O O O O O Hf O O O O Hf O O Hf O Hf Hf O O O O Hf O Hf O O O O O Hf O Hf Hf O Hf Hf O Hf O Hf O O Dy Tl O O O Dy O O O O O Dy Tl O Dy Dy O Dy", "tags": "100100010010101110101101110110001101111000110010000000101110111110110000222121121221112121122211111112121211212221111122122112111222221221222122111111111111111111", "positions_angstrom": [[2.859, 9.854, 9.921], [7.977, 2.748, 6.762], [0.426, 9.484, 7.344], [3.195, 7.54, 14.445], [2.584, 2.646, 5.634], [4.185, 0.449, 6.095], [9.515, 9.741, 5.157], [1.644, 5.754, 9.795], [2.039, 4.202, 7.66], [7.746, 1.691, 7.957], [1.288, 1.245, 10.141], [6.371, 1.012, 7.5], [2.643, 0.9, 9.337], [0.568, 9.525, 5.718], [4.988, 4.721, 10.859], [5.405, 5.515, 9.465], [1.284, 5.142, 11.236], [9.56, 9.828, 8.132], [7.432, 8.926, 9.634], [1.297, 8.131, 5.22], [8.553, 6.335, 9.887], [3.642, 8.223, 12.018], [8.597, 4.931, 5.52], [9.122, 7.806, 11.62], [7.469, 2.286, 9.465], [3.808, 9.638, 11.228], [0.085, 3.268, 6.132], [7.222, 2.271, 12.066], [7.755, 6.1, 12.672], [8.351, 9.051, 7.376], [9.152, 0.88, 7.962], [5.559, 10.349, 6.753], [5.302, 9.598, 10.596], [1.145, 3.555, 11.172], [2.138, 6.81, 7.396], [8.629, 4.297, 11.059], [9.814, 9.509, 9.698], [8.118, 4.219, 15.74], [5.642, 8.378, 13.954], [9.245, 4.48, 8.104], [2.243, 1.184, 7.787], [7.773, 6.522, 7.471], [8.847, 6.003, 11.492], [4.401, 7.589, 13.336], [9.147, 3.828, 6.596], [1.614, 5.299, 5.337], [8.357, 2.797, 16.446], [8.038, 7.598, 5.135], [1.598, 0.23, 5.384], [6.657, 4.666, 8.731], [1.607, 3.85, 6.142], [4.051, 5.562, 8.654], [10.165, 6.702, 6.5], [6.602, 9.758, 5.614], [8.161, 2.811, 10.852], [1.216, 6.734, 6.061], [9.5, 1.891, 11.022], [9.631, 6.919, 14.472], [5.878, 8.706, 9.367], [2.69, 1.112, 6.217], [4.133, 4.859, 12.279], [2.551, 5.42, 12.258], [8.629, 9.053, 10.712], [5.683, 7.107, 9.656], [0.6, 2.056, 11.299], [8.066, 5.465, 8.652], [3.909, 1.802, 9.706], [8.106, 10.015, 11.91], [8.619, 6.443, 6.098], [5.19, 9.317, 7.985], [2.451, 5.576, 8.409], [8.099, 9.102, 5.764], [6.048, 2.845, 21.757], [4.579, 6.345, 23.144], [3.283, 1.098, 23.519], [2.091, 4.625, 19.959], [5.725, 8.095, 23.57], [10.831, 0.753, 16.142], [2.422, 8.14, 19.794], [8.578, 2.846, 21.567], [9.269, 9.748, 14.24], [7.165, 4.595, 22.048], [1.914, 1.098, 22.044], [1.883, 2.865, 17.911], [7.45, 6.141, 17.745], [4.365, 7.355, 17.778], [1.916, 8.097, 22.042], [0.693, 4.563, 17.881], [0.477, 1.095, 23.571], [3.488, -0.464, 19.498], [7.44, 4.536, 19.971], [3.284, 8.1, 23.517], [3.282, 4.601, 23.518], [4.579, -0.655, 23.147], [8.522, 2.849, 19.424], [2.142, 1.103, 19.931], [3.255, 2.988, 19.456], [8.053, 8.104, 16.057], [2.01, 6.126, 18.01], [9.88, 4.501, 19.417], [9.168, -0.432, 16.11], [3.329, 6.347, 21.56], [4.467, 4.517, 18.968], [5.724, 4.594, 23.57], [8.325, 1.471, 15.499], [8.533, 4.598, 23.524], [9.88, 1.14, 19.405], [6.095, 0.725, 18.089], [0.798, 2.847, 21.758], [7.308, 1.136, 19.915], [0.8, 6.347, 21.757], [0.477, 8.097, 23.57], [9.83, 6.346, 23.15], [2.347, -0.568, 17.827], [9.663, 2.901, 17.464], [8.906, 6.117, 16.088], [0.374, 5.063, 15.951], [0.955, 7.972, 18.188], [4.578, 2.844, 23.148], [8.579, -0.654, 21.565], [9.975, 6.485, 17.808], [8.535, 1.098, 23.525], [8.58, 6.345, 21.566], [0.861, 1.018, 17.978], [1.352, 7.989, 16.215], [7.166, 1.097, 22.05], [7.803, -0.436, 17.821], [7.48, 8.059, 19.794], [10.252, -0.892, 17.91], [3.328, -0.653, 21.561], [6.051, -0.653, 21.758], [9.831, -0.655, 23.148], [0.8, -0.654, 21.754], [1.914, 4.598, 22.044], [3.476, 6.216, 19.311], [5.725, 1.096, 23.574], [7.167, 8.096, 22.047], [8.921, -0.773, 19.522], [6.053, 6.346, 21.757], [9.829, 2.846, 23.151], [8.534, 8.099, 23.523], [8.631, 6.244, 19.435], [3.326, 2.847, 21.563], [0.476, 4.597, 23.572], [1.169, 6.525, 14.477], [2.596, 1.4, 14.186], [5.334, -0.44, 16.654], [0.616, 1.52, 12.831], [3.835, 0.396, 12.248], [7.871, 8.098, 13.513], [4.138, 3.366, 12.848], [4.39, 1.472, 18.798], [7.211, 2.533, 17.643], [4.84, 6.03, 13.121], [10.034, 8.001, 19.778], [3.54, 8.786, 16.183], [5.487, 4.722, 16.57], [10.509, 5.798, 11.964], [5.084, 2.001, 11.422], [6.478, 8.157, 17.711], [5.357, -0.878, 19.191], [8.911, 1.072, 13.149]]}, "notes_on_the_results": {"known_limit": "Where our DFT code holds a lanthanide's 4f shell in the core, it uses pslibrary's PAW files with an added f projector. That projector was set by agreement with VASP, so a repeat in VASP isn't wholly independent. "}, "run_times": ["melt and quench of 2 cells with the learned potential PET-MAD, 64 runs (162 atoms): 2,609 to 7,715 s each on 4 vCPUs (AMD EPYC, Intel Xeon).", "r²SCAN relaxation in our DFT code, 124 runs (162 atoms): 99 to 851 s each on 16 vCPUs (AMD EPYC, Intel Xeon).", "HSE06 single point in our DFT code, 4 runs (162 atoms): 441 to 795 s each on 16 vCPUs (AMD EPYC, Intel Xeon)."]}